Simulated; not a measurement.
{"series": "Guests making the same hops into vacancies of amorphous W₂N, in which only the guest changes", "guest": "Hf", "host": "amorphous W₂N", "what": "One Hf atom on a site of W, hopping into a vacancy of that site's element beside it. A real glass needn't diffuse by vacancies, which can close up, above all when it's warm.", "method": "Plane-wave PAW DFT in our DFT code, in neutral cells at the host's own lattice, with a Gaussian smearing of 0.1 eV and no vibrational terms. r²SCAN relaxed the atoms to about 0.025 eV/Å, and ran climbing-image elastic bands to 0.06, at the one k-point (¼, ¼, ¼) and without the program's default test that a top has only one unstable direction. Its energies are single points with a search for lower electronic states, on a shifted 2×2×2 mesh, with a smooth cutoff centred on 510 eV, and are extrapolated to no smearing. PBEsol and RPBE have the same structures, scaled to the host's volume in that functional, with no relaxation or search of their own, so a very low barrier can come out negative. They start from r²SCAN's state, or for a foreign guest from V to Ni afresh, with a moment on it.", "search": "The learned potential PET-MAD-S 1.6 tried 24 random vacancies, each with up to three of its nearest like atoms. 23 stayed open at both ends of a hop with a barrier, and each took its easiest such hop. r²SCAN ran 12 of them for the host's own atom, and these are among those that it confirmed. So they aren't a fair sample of all its sites, and probably favour that atom over a guest. A guest starts from that atom's band. The potential also relaxed three bowed paths for it, and r²SCAN ran the lowest that went another way, if that was about as low. Other neighbours' hops, and the vacancy's way back round the guest, weren't tried.", "definitions": "The substitution energy is that of exchanging a host atom for the guest, with both elements as reservoirs. It and the binding count from any lower state to which the host relaxed once its atom was put back (host_settled_by_eV). A vacancy's formation energy is against its own element too. The binding is positive where the guest makes the vacancy cheaper to form. The barrier is the path's top over its start. The activation over the host's own atom is the guest's barrier, less that atom's on the same hop and less the binding. An element's reference is its crystal, relaxed in each functional: hexagonal close-packed Hf; body-centred cubic W. A rate is (kT/h) exp(−barrier/kT), with that prefactor assumed, for a guest that is already at the start. It ignores the hop back, and so is no rate of diffusion. Neighbours lie within 0.45 Å of the sum of the two covalent radii. Charges and volumes are Bader's, and are null where the program warned of unstable basins at or beside the guest, and for Be, whose charges proved erratic. Moments are Hirshfeld's, and in a host that is otherwise no magnet a small one on the cell alone may be an artefact. atoms_near lists those within 3.6 Å of the guest, by their x, y and z from it in Å. band is at the one k-point, and gives each image's distance of the guest from its start in Å, and its energy in eV. Of the other bands, an unfinished one was usually stopped as too high, so its top is no saddle, and one to no well ends under 0.05 eV below its top. band's_warnings are the program's own codes. estimated_change_at_a_relaxed_volume_eV comes from the pressures and the bulk modulus, and isn't included in any value.", "lab_check": "This sort of host hasn't been checked. In metallic glasses, changes between guests in the main method's mean activation over the host's own atom missed those in measured activation energies of diffusion by 105% of their size.", "known_errors": "Sites differ, and one guest's barriers in one host scatter by a median 60% of their mean. A missed path leaves a barrier too high. Twice as many bowed paths from another seed moved 48 barriers by a mean of 0.000 eV (0.0% of their mean size). Going from the one k-point to the mesh moved 1309 barriers of voids and vacancies by a mean of 0.05 eV (5% of their mean size), and a 3×3×3 mesh then moved 16 voids' barriers by a mean of 0.02 eV (1% of their mean size). VASP's r²SCAN, on the same structures, differed from 23 barriers by a mean of 0.005 eV (0.5% of their mean size). The test of a top's order left 13 voids' barriers unchanged, 12 of them in metallic glasses. Three more, in trial cells of nitrides, gave no comparison, as the repeat found a lower start. No larger cell was tried.", "the_host": {"cells": "3 periodic cells with no surface, chosen from four or five for a low energy and no strong Bragg peak, though so small a cell can be partly ordered or demixed. Learned potentials quenched them from the melt (PET-MAD-S 1.6 at about 300 K/ps), with springs to keep hot anions from pairing. The learned PET-MAD-S 1.6 annealed each briefly and kept whichever of 520 or more local disturbances, swaps of unlike atoms among them, lowered it, and r²SCAN relaxed it to about zero stress. Such a glass can still settle further, and a deposited film can be more porous, less pure or crystalline.", "atoms_in_a_cell": {"N": 36, "W": 72}, "in_r²SCAN_without_spin": {"density_g_cm3": 16.05, "one_cell's_rough_bulk_modulus_GPa": 280, "states_at_the_Fermi_level_per_eV_and_atom": 0.44, "mean_Bader_charges_e": {"N": -1.51}}}, "over_the_hops": {"on_W_sites": {"substitution_energy_eV": {"count": 4, "mean": {"PBEsol": -0.7, "RPBE": -0.64}, "r²SCAN's_range": [-1.71, -0.28], "r²SCAN's_standard_error": 0.32, "methods'_agreement_beyond_0.05_eV": {"on_each_member's_sign": {"agree": 4, "disagree": 0}, "on_each_pair's_order": {"agree": 6, "disagree": 0}}}, "binding_to_the_vacancy_eV": {"count": 3, "mean": {"r²SCAN": 0.34, "PBEsol": 0.36, "RPBE": 0.32}, "r²SCAN's_range": [0.11, 0.75], "methods'_agreement_beyond_0.05_eV": {"on_each_member's_sign": {"agree": 3, "disagree": 0}, "on_each_pair's_order": {"agree": 2, "disagree": 0, "too_close_to_tell": 1}}}, "barrier_eV": {"count": 4, "mean": {"r²SCAN": 0.78, "PBEsol": 0.83, "RPBE": 0.74}, "r²SCAN's_range": [0.36, 1.43], "methods'_agreement_beyond_0.05_eV": {"on_each_member's_sign": {"agree": 4, "disagree": 0}, "on_each_pair's_order": {"agree": 6, "disagree": 0}}}, "activation_over_the_host's_own_atom_eV": {"count": 3, "mean": {"r²SCAN": -1.38, "PBEsol": -1.3, "RPBE": -1.32}, "r²SCAN's_range": [-1.66, -1.07], "r²SCAN's_standard_error": 0.17, "methods'_agreement_beyond_0.05_eV": {"on_each_member's_sign": {"agree": 3, "disagree": 0}, "on_each_pair's_order": {"agree": 3, "disagree": 0}}}}}, "hops": [{"hop": 1, "cell": 1, "between_sites_of": "W", "barrier_eV": {"r²SCAN": 0.36, "PBEsol": 0.37, "RPBE": 0.4}, "end_over_start_eV": {"r²SCAN": 0.2, "PBEsol": 0.29, "RPBE": 0.28}, "substitution_energy_eV": {"r²SCAN": -0.65, "PBEsol": -0.54, "RPBE": -0.51}, "binding_to_the_vacancy_eV": {"r²SCAN": 0.75, "PBEsol": 0.8, "RPBE": 0.72}, "activation_over_the_host's_own_atom_eV": {"r²SCAN": -1.66, "PBEsol": -1.59, "RPBE": -1.55}, "barrier_of_the_host's_own_atom_eV": {"r²SCAN": 1.27, "PBEsol": 1.15, "RPBE": 1.23}, "vacancy's_formation_energy_with_no_guest_eV": {"r²SCAN": 0.19, "PBEsol": 0.34, "RPBE": 0.08}, "log10_of_the_hop's_rate_per_s": {"100 °C": {"r²SCAN": 8.0, "PBEsol": 8.0, "RPBE": 7.4, "spread": 0.6}, "400 °C": {"r²SCAN": 10.4, "PBEsol": 10.4, "RPBE": 10.1, "spread": 0.3}}, "in_r²SCAN": {"with_no_vacancy": {"distance_from_the_site_Å": 0.0, "neighbours": {"N": {"count": 2, "shortest_Å": 2.19, "mean_Å": 2.24}, "W": {"count": 13, "shortest_Å": 2.66, "mean_Å": 3.04}}, "charge_e": 1.41, "volume_Å³": 12.3, "moment_μB": 0.0}, "at_the_start": {"neighbours": {"N": {"count": 3, "shortest_Å": 2.21, "mean_Å": 2.38}, "W": {"count": 13, "shortest_Å": 2.71, "mean_Å": 3.2}}, "charge_e": 1.56, "volume_Å³": 13.8, "moment_μB": 0.0, "atoms_near": "N -0.14 1.41 1.69; N -0.19 -0.12 -2.36; N -1.14 -0.98 2.07; W -1.65 1.44 -1.60; W 0.80 -0.27 2.62; W 1.37 -1.44 -1.96; W -2.23 0.78 1.84; W 2.00 -2.17 0.92; W 2.86 0.94 -0.80; W 1.67 2.41 1.27; W -1.73 -1.55 -2.24; W 0.98 2.95 -1.20; W -1.00 3.11 0.71; W 0.06 -3.33 -0.81"}, "at_the_top": {"neighbours": {"N": {"count": 4, "shortest_Å": 2.24, "mean_Å": 2.46}, "W": {"count": 11, "shortest_Å": 2.74, "mean_Å": 3.16}}, "charge_e": 1.58, "volume_Å³": 14.1, "moment_μB": 0.0, "atoms_near": "N -0.75 -0.51 2.05; N 0.07 0.28 -2.36; N 0.21 1.87 1.53; W 1.22 0.25 2.44; N -1.47 -2.26 -0.76; W 1.77 -0.93 -2.03; W -1.84 1.33 1.72; W -1.29 1.89 -1.70; W 2.38 -1.66 0.85; W -1.40 -1.21 -2.41; W 0.46 -2.96 -0.91; W 0.13 -2.51 2.34; W 3.13 1.25 -0.82"}, "moving_most_across_the_top": "the guest", "at_the_end": {"neighbours": {"N": {"count": 3, "shortest_Å": 2.14, "mean_Å": 2.19}, "W": {"count": 8, "shortest_Å": 2.84, "mean_Å": 2.97}}, "charge_e": 1.7, "volume_Å³": 13.8, "moment_μB": 0.0}, "jump_Å": 1.21, "neighbours_left_behind": 6, "other_atoms_that_moved_over_1_Å": [], "band": [[0.0, 0.0], [0.1, 0.02], [0.4, 0.17], [0.6], [0.9, 0.13], [1.1, 0.04], [1.2, 0.0]], "moved_with_spin": false, "rise_in_the_cell's_pressure_from_start_to_top_GPa": -0.34, "estimated_change_at_a_relaxed_volume_eV": {"barrier": -0.02}}}, {"hop": 2, "cell": 1, "between_sites_of": "W", "barrier_eV": {"r²SCAN": 0.87, "PBEsol": 0.81, "RPBE": 0.79}, "end_over_start_eV": {"r²SCAN": 0.34, "PBEsol": 0.27, "RPBE": 0.32}, "substitution_energy_eV": {"r²SCAN": -0.41, "PBEsol": -0.43, "RPBE": -0.34}, "binding_to_the_vacancy_eV": {"r²SCAN": 0.15, "PBEsol": 0.14, "RPBE": 0.13}, "activation_over_the_host's_own_atom_eV": {"r²SCAN": -1.07, "PBEsol": -0.93, "RPBE": -0.96}, "barrier_of_the_host's_own_atom_eV": {"r²SCAN": 1.78, "PBEsol": 1.6, "RPBE": 1.62}, "vacancy's_formation_energy_with_no_guest_eV": {"r²SCAN": 1.09, "PBEsol": 1.42, "RPBE": 1.06}, "log10_of_the_hop's_rate_per_s": {"100 °C": {"r²SCAN": 1.2, "PBEsol": 2.0, "RPBE": 2.3, "spread": 1.1}, "400 °C": {"r²SCAN": 6.7, "PBEsol": 7.1, "RPBE": 7.3, "spread": 0.6}}, "in_r²SCAN": {"with_no_vacancy": {"distance_from_the_site_Å": 0.2, "neighbours": {"N": {"count": 1, "shortest_Å": 2.51, "mean_Å": 2.51}, "W": {"count": 13, "shortest_Å": 2.64, "mean_Å": 3.02}}, "charge_e": 1.35, "volume_Å³": 12.9, "moment_μB": 0.0}, "at_the_start": {"neighbours": {"W": {"count": 12, "shortest_Å": 2.61, "mean_Å": 3.04}}, "charge_e": 1.34, "volume_Å³": 14.3, "moment_μB": 0.0, "atoms_near": "W -1.66 1.49 1.35; W 2.13 -1.28 -1.07; W 0.91 1.17 -2.42; W -2.00 -1.63 1.33; W 0.89 -2.47 1.56; W 2.56 0.20 1.66; W -0.15 -2.95 -0.86; W -0.30 -0.35 3.07; W 0.31 3.09 -0.20; W -0.61 -0.91 -2.94; W 0.81 2.14 2.26; N 2.08 2.36 -0.98"}, "at_the_top": {"neighbours": {"N": {"count": 1, "shortest_Å": 2.77, "mean_Å": 2.77}, "W": {"count": 13, "shortest_Å": 2.59, "mean_Å": 3.17}}, "charge_e": 1.36, "volume_Å³": 14.4, "moment_μB": 0.0, "atoms_near": "W -0.41 1.26 2.23; W 0.48 -1.17 -2.30; N -2.70 -0.04 -0.62; W 2.17 0.95 -1.46; W -0.97 -1.78 2.11; W -1.86 -2.32 -0.43; N -1.46 2.40 -1.33; W -2.88 0.36 1.35; W 0.85 -3.09 -0.11; W 1.45 2.83 0.66; W 3.05 -1.32 -0.25; W -2.22 -0.60 -2.41; W -1.61 3.03 0.60"}, "moving_most_across_the_top": "the guest", "at_the_end": {"neighbours": {"N": {"count": 2, "shortest_Å": 2.22, "mean_Å": 2.25}, "W": {"count": 12, "shortest_Å": 2.71, "mean_Å": 3.03}}, "charge_e": 1.55, "volume_Å³": 13.0, "moment_μB": 0.0}, "jump_Å": 2.26, "neighbours_left_behind": 6, "other_atoms_that_moved_over_1_Å": [], "band": [[0.0, 0.0], [0.3, 0.06], [0.6, 0.32], [1.0, 0.67], [1.4], [1.9, 0.54], [2.3, 0.26]], "moved_with_spin": false, "rise_in_the_cell's_pressure_from_start_to_top_GPa": 0.14, "estimated_change_at_a_relaxed_volume_eV": {"barrier": 0.0}}}, {"hop": 3, "cell": 2, "between_sites_of": "W", "barrier_eV": {"r²SCAN": 1.43, "PBEsol": 1.56, "RPBE": 1.32}, "end_over_start_eV": {"r²SCAN": 0.26, "PBEsol": 0.4, "RPBE": 0.46}, "substitution_energy_eV": {"r²SCAN": -1.71, "PBEsol": -1.58, "RPBE": -1.5}, "binding_to_the_vacancy_eV": {"r²SCAN": 0.11, "PBEsol": 0.13, "RPBE": 0.11}, "activation_over_the_host's_own_atom_eV": {"r²SCAN": -1.42, "PBEsol": -1.37, "RPBE": -1.44}, "barrier_of_the_host's_own_atom_eV": {"r²SCAN": 2.74, "PBEsol": 2.79, "RPBE": 2.66}, "vacancy's_formation_energy_with_no_guest_eV": {"PBEsol": 0.62, "RPBE": 0.01}, "log10_of_the_hop's_rate_per_s": {"100 °C": {"r²SCAN": -6.4, "PBEsol": -8.1, "RPBE": -4.9, "spread": 3.2}, "400 °C": {"r²SCAN": 2.5, "PBEsol": 1.5, "RPBE": 3.3, "spread": 1.8}}, "in_r²SCAN": {"with_no_vacancy": {"distance_from_the_site_Å": 0.1, "neighbours": {"N": {"count": 2, "shortest_Å": 2.15, "mean_Å": 2.21}, "W": {"count": 12, "shortest_Å": 2.89, "mean_Å": 3.04}}, "charge_e": 1.56, "volume_Å³": 12.8, "moment_μB": 0.0}, "at_the_start": {"neighbours": {"N": {"count": 2, "shortest_Å": 2.18, "mean_Å": 2.21}, "W": {"count": 12, "shortest_Å": 2.88, "mean_Å": 3.11}}, "charge_e": 1.58, "volume_Å³": 13.6, "moment_μB": 0.0, "atoms_near": "N -0.76 0.53 -1.97; N 0.04 -1.25 1.85; W 0.00 -1.20 -2.62; W 2.03 -1.55 1.34; W -2.49 0.67 1.37; W 2.62 -0.58 -1.19; W -0.12 2.67 1.20; W -1.40 2.30 -1.24; W 2.37 1.33 1.31; W 0.37 0.54 2.95; W -1.85 -1.90 1.80; N 2.07 -2.52 -0.41; W 1.55 2.86 -1.03; W 0.96 1.36 -3.12"}, "at_the_top": {"neighbours": {"N": {"count": 4, "shortest_Å": 2.16, "mean_Å": 2.31}, "W": {"count": 10, "shortest_Å": 2.76, "mean_Å": 3.22}}, "charge_e": 1.8, "volume_Å³": 13.2, "moment_μB": 0.0}, "moving_most_across_the_top": "the guest", "at_the_end": {"neighbours": {"N": {"count": 5, "shortest_Å": 2.14, "mean_Å": 2.19}, "W": {"count": 9, "shortest_Å": 2.93, "mean_Å": 3.09}}, "charge_e": 2.09, "volume_Å³": 11.7, "moment_μB": 0.0}, "jump_Å": 2.67, "neighbours_left_behind": 8, "other_atoms_that_moved_over_1_Å": [], "band": [[0.0, 0.0], [0.1, 0.17], [0.3, 0.13], [0.4, 0.26], [0.7, 0.93], [1.3, 1.38], [1.6, 1.32], [2.1, 1.13], [2.5, 0.38], [2.6, 0.13], [2.7, 0.19]], "band's_warnings": ["neb_end_point"], "moved_with_spin": false, "rise_in_the_cell's_pressure_from_start_to_top_GPa": 0.98, "estimated_change_at_a_relaxed_volume_eV": {"barrier": -0.01}}}, {"hop": 4, "cell": 3, "between_sites_of": "W", "no_binding": "Beside the vacancy the guest led to an arrangement that is lower for the host's own atom too, and that gain would count as binding.", "doubts": ["Some of these results are doubtful; see the notes after them."], "barrier_eV": {"r²SCAN": 0.47, "PBEsol": 0.59, "RPBE": 0.47}, "end_over_start_eV": {"r²SCAN": -0.26, "PBEsol": -0.02, "RPBE": -0.06}, "substitution_energy_eV": {"r²SCAN": -0.28, "PBEsol": -0.26, "RPBE": -0.19}, "barrier_of_the_host's_own_atom_eV": {"r²SCAN": 0.93, "PBEsol": 0.78, "RPBE": 0.89}, "vacancy's_formation_energy_with_no_guest_eV": {"PBEsol": 1.9, "RPBE": 1.42}, "log10_of_the_hop's_rate_per_s": {"100 °C": {"r²SCAN": 6.6, "PBEsol": 5.0, "RPBE": 6.6, "spread": 1.6}, "400 °C": {"r²SCAN": 9.7, "PBEsol": 8.7, "RPBE": 9.7, "spread": 1.0}}, "in_r²SCAN": {"with_no_vacancy": {"distance_from_the_site_Å": 0.1, "neighbours": {"W": {"count": 13, "shortest_Å": 2.72, "mean_Å": 3.04}}, "charge_e": 1.29, "volume_Å³": 13.6, "moment_μB": 0.0}, "at_the_start": {"neighbours": {"W": {"count": 12, "shortest_Å": 2.71, "mean_Å": 3.09}}, "charge_e": 1.28, "volume_Å³": 14.9, "moment_μB": 0.0, "atoms_near": "W -0.73 -2.59 -0.35; W 1.52 2.27 -0.30; W 1.91 -1.83 0.82; W -2.04 -0.89 1.73; W 0.15 1.44 -2.56; W 2.66 -0.02 -1.31; W -1.57 1.98 1.56; W -0.97 -1.02 -2.76; W 2.58 0.89 1.76; W -0.16 0.12 3.28; N -0.15 3.02 -1.31"}, "at_the_top": {"neighbours": {"W": {"count": 11, "shortest_Å": 2.74, "mean_Å": 3.09}}, "charge_e": 1.3, "volume_Å³": 15.3, "moment_μB": 0.0, "atoms_near": "W -0.66 -2.64 -0.33; W 1.73 2.12 -0.27; W 1.91 -1.83 0.89; W -1.97 -1.06 1.76; W 0.27 1.33 -2.59; W -1.71 1.75 1.71; W 2.77 -0.20 -1.36; W -0.87 -1.13 -2.74; N -0.03 2.83 -1.27; W -0.07 0.03 3.27; N -2.75 1.99 -1.05"}, "moving_most_across_the_top": "W, 3.8 Å from the guest", "at_the_end": {"neighbours": {"N": {"count": 2, "shortest_Å": 2.08, "mean_Å": 2.1}, "W": {"count": 10, "shortest_Å": 2.79, "mean_Å": 3.11}}, "charge_e": 1.74, "volume_Å³": 13.6, "moment_μB": 0.0}, "jump_Å": 2.22, "neighbours_left_behind": 7, "other_atoms_that_moved_over_1_Å": [], "band": [[0.0, 0.0], [0.1, 0.43], [0.6, 0.28], [1.3], [1.4, -0.1], [1.4, -0.07], [1.6, -0.4], [1.8, -0.8], [2.0, -0.57], [2.2, -0.61], [2.2, -0.32]], "band's_warnings": ["neb_end_point"], "moved_with_spin": false, "rise_in_the_cell's_pressure_from_start_to_top_GPa": -0.01, "estimated_change_at_a_relaxed_volume_eV": {"barrier": 0.0}}, "notes_on_the_results": {"doubts": ["Between its ends the band dips 0.5 eV below both, so the barrier isn't that of leaving the lowest state on the way."]}}], "run_times": ["r²SCAN relaxations and elastic bands in our DFT code, for a hop into a vacancy, 4 runs (107 atoms): 28 to 108 s each on one H200.", "searches for lower electronic states, and single points in r²SCAN, PBEsol and RPBE, in our DFT code, 7 runs (107 to 108 atoms): 32 to 92 s each on one H200.", "a search for paths on the learned potential PET-MAD-S 1.6, 4 runs (107 atoms): 382 to 850 s each on 4 vCPUs (AMD EPYC).", "r²SCAN relaxations and elastic bands in our DFT code, for a hop into a vacancy, 4 runs (107 atoms): 28 to 78 s each on one H100.", "searches for lower electronic states, and single points in r²SCAN, PBEsol and RPBE, in our DFT code, 8 runs (107 to 108 atoms): 36 to 111 s each on one H100.", "r²SCAN relaxations in our DFT code, of a guest on the host's site, 4 runs (108 atoms): 242 to 474 s each on 8 vCPUs (Intel Xeon).", "r²SCAN relaxation of an element's crystal in our DFT code, 2 runs (1 to 2 atoms): 9 to 15 s each on 8 vCPUs (AMD EPYC).", "PBEsol relaxation of an element's crystal in our DFT code, 2 runs (1 to 2 atoms): 7 to 10 s each on 8 vCPUs (AMD EPYC).", "RPBE relaxation of an element's crystal in our DFT code, 2 runs (1 to 2 atoms): 8 to 11 s each on 8 vCPUs (AMD EPYC)."]}